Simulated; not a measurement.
{"formula": "Be3Mn4Si3O12S", "space_group": "P-43n", "property": "the elastic constants, and the bulk, shear and Young's moduli", "method": {"name": "small strains, starting from the crystal as relaxed in PBE", "program": "our DFT code", "run_in": "PBE", "as_run": ["Our DFT code strained the relaxed crystal, in PBE."], "in_general": "The cell is strained slightly along each independent direction, its atoms are relaxed, and the elastic constants are read from the stresses, in the ground state's own method and magnetic order. The moduli are Hill's means for a dense polycrystal at 0 K. They say how a perfect crystal gives at first, and nothing of when it yields or breaks. Our DFT code, VASP or ABINIT gives the forces and stresses, and our own scripts fit the constants to them. Outside our DFT code they also relax the atoms, and they correct VASP's stress for its cutoff."}, "notes": ["Our DFT code strained the relaxed crystal, in PBE."], "values": {"bulk_modulus_in_GPa": 111, "shear_modulus_in_GPa": 44, "Young's_modulus_in_GPa": 117}, "structure": {"cell": {"a": 8.307}, "sites": [["Be", "6c", 0.25, 0.5, 0], ["Mn", "8e", 0.1671, 0.1671, 0.1671], ["Si", "6d", 0.25, 0, 0.5], ["O", "24i", 0.0868, 0.36, 0.64], ["S", "2a", 0, 0, 0]], "relaxed_in": "PBE", "starting_structure": "a calculated one from the Materials Project"}, "notes_on_the_results": {"notes": ["Elastic constants in GPa (atoms relaxed under strains of about 1%, averaged over magnetic domains): C₁₁ = 157, C₁₂ = 87.7, C₄₄ = 51.9.", "A polycrystal, by Hill's mean: bulk modulus 111 GPa, shear modulus 44.2 GPa, Young's modulus 117 GPa, Poisson's ratio 0.32."]}, "run_times": {"this_calculation": ["Our DFT code, PBE relaxation in a fixed cell for the elastic constants, 5 runs (46 atoms, 36 k-points, spin-polarised): from 60 s (2 steps) to 3.2 min (5 steps) on 16 vCPUs, summing to 11 min."]}}